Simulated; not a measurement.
{"formula": "Ba2MgSi2O7", "space_group": "P-42_1m", "property": "lattice thermal conductivity", "of": {"temperature_K": 600}, "method": {"name": "the phonons' Boltzmann equation with three-phonon, four-phonon and isotope scattering, and wave-like tunnelling between branches, on forces from r²SCAN", "program": "The DFT code, phono3py 4.13 and FourPhonon 1.3, with our own scripts for the force constants", "known_error": "In our test of r²SCAN near 300 K on 7 crystals with such strongly damped phonons, it was typically a factor of 1.4 from the measured value, and mostly too low."}, "notes": ["The crystal is taken as perfectly ordered, and any mixing of its elements on one kind of site, as in a solid solution, would usually lower the conductivity, and greatly if their masses differ widely.", "The conductivity is a mean over directions, for the perfect lattice as it is at 0 K, whether or not that survives to this temperature.", "The force constants were fitted to the forces in 58 randomly displaced supercells, with Born charges found by perturbation theory with r²SCAN.", "The strongest bonds set the cubic forces' share, which says little of a loosely held atom.", "The carriers' medians are weighted by the heat that each mode carries, and that of the free path needn't be the product of the other two. These medians follow whichever modes still carry the heat, so more scattering can raise them.", "Branches are counted from the lowest at each wavevector.", "The phonons' mesh has 225 wavevectors, and a listed mode's share of the heat is that of all its equivalent wavevectors together. The modes nearest Γ also stand for the longer waves that the mesh misses, so their shares, and those of the lowest frequencies, depend on the mesh.", "Tunnelling between branches is in the conductivity, and is left out of the shares of the heat and of the medians.", "The grains' walls are taken to scatter every phonon. The values by axis within one grain have the bulk crystal's tunnelling.", "Wavevectors q are in the reciprocal axes of the conventional cell.", "The remaining notes are on the crystal's structure and ground state.", "The gap in r²SCAN is typically 20 to 30% too narrow, by our tests."], "caution": "Some of these results are doubtful; see the notes after them.", "structure": {"cell": {"a": 8.214, "c": 5.424}, "sites": [["Ba", "4e", 0.1648, 0.6648, 0.4899], ["Mg", "2a", 0, 0, 0], ["Si", "4e", 0.3629, 0.8629, 0.0448], ["O", "2c", 0, 0.5, 0.8616], ["O", "4e", 0.3593, 0.8593, 0.7487], ["O", "8f", 0.0778, 0.1944, 0.8226]], "relaxed_in": "r²SCAN", "starting_structure": "a calculated one from the Materials Project"}, "values": {"conductivity_W_per_m_K": 2.1, "conductivity_by_axis_W_per_m_K": {"a": 2.4, "b": 2.4, "c": 1.5}, "isotopically_pure_conductivity_W_per_m_K": 2.1, "conductivity_in_100_nm_grains_W_per_m_K": 1.7, "conductivity_by_axis_within_one_100_nm_grain_W_per_m_K": {"a": 2.0, "b": 2.0, "c": 1.2}, "frequency_below_which_heat_is_carried_in_100_nm_grains_cm-1": {"50%": 58, "90%": 478}, "percent_of_heat_by_the_lowest_three_branches_in_100_nm_grains": 59, "lattice_thermal_diffusivity_mm2_per_s": 0.87, "isochoric_heat_capacity_MJ_per_m3_K": 2.43, "heat_carriers": {"median_free_path_nm": 18, "median_speed_km_per_s": 2.6, "median_lifetime_ps": 7.0, "percent_of_heat_capacity_that_carries_half_the_heat": 0.46}, "frequency_below_which_heat_is_carried_cm-1": {"50%": 47, "90%": 372}, "percent_of_heat_by_frequency_cm-1": {"0 to 100": 75, "100 to 200": 6, "200 to 300": 5, "300 to 400": 5, "400 to 500": 4, "500 to 600": 3, "over 600": 2}, "percent_of_heat_by_branch": {"1": 25, "2": 27, "3": 17, "4": 4, "5": 1, "6": 1, "7 to 72": 26}, "modes_that_carry_the_most_heat": [{"branch": 2, "at": "q = (1/5, 0, 0)", "equivalent_wavevectors": 4, "frequency_cm-1": 27, "speed_km_per_s": 3.2, "lifetime_ps": 45, "percent_of_heat": 11.9}, {"branch": 1, "at": "q = (1/5, 0, 1/9)", "equivalent_wavevectors": 8, "frequency_cm-1": 31, "speed_km_per_s": 2.6, "lifetime_ps": 27, "percent_of_heat": 7.6}, {"branch": 3, "at": "q = (1/5, 0, 0)", "equivalent_wavevectors": 4, "frequency_cm-1": 45, "speed_km_per_s": 4.8, "lifetime_ps": 12, "percent_of_heat": 7.2}, {"branch": 2, "at": "q = (1/5, 0, 1/9)", "equivalent_wavevectors": 8, "frequency_cm-1": 35, "speed_km_per_s": 3.0, "lifetime_ps": 10, "percent_of_heat": 3.9}, {"branch": 3, "at": "q = (0, 0, 1/9)", "equivalent_wavevectors": 2, "frequency_cm-1": 39, "speed_km_per_s": 5.6, "lifetime_ps": 12, "percent_of_heat": 3.7}, {"branch": 1, "at": "q = (1/5, 1/5, 0)", "equivalent_wavevectors": 4, "frequency_cm-1": 33, "speed_km_per_s": 2.6, "lifetime_ps": 21, "percent_of_heat": 3.0}, {"branch": 1, "at": "q = (1/5, 0, 0)", "equivalent_wavevectors": 4, "frequency_cm-1": 26, "speed_km_per_s": 3.1, "lifetime_ps": 11, "percent_of_heat": 2.8}, {"branch": 3, "at": "q = (1/5, 1/5, 0)", "equivalent_wavevectors": 4, "frequency_cm-1": 63, "speed_km_per_s": 4.1, "lifetime_ps": 7.1, "percent_of_heat": 2.5}], "heat_capacity_weighted_anharmonic_linewidth_percent_of_frequency": 4.2, "cubic_forces_at_classical_thermal_displacements_percent_of_harmonic": 20, "four_phonon_percent_of_heat_carrying_phonons_scattering": 11, "tunnelling_percent_of_conductivity": 26}, "ground_state": {"method": "r²SCAN", "program": "dft", "energy_above_hull_meV_per_atom": 0, "magnetic_order": "none"}, "notes_on_the_results": {"notes": ["The conductivity would be 10% higher without four-phonon scattering, and unchanged in the relaxation-time approximation.", "Our own correction for the longest sound waves, which phono3py's mesh samples poorly, gives 15% of the conductivity.", "Tunnelling isn't calculated again for the mean values without four-phonon scattering, with one isotope of each element and in grains, but is held at 0.56 W/(m K).", "By the fitted force constants, the lowest optical mode at Γ is 64 cm⁻¹, moving the atoms mostly perpendicular to c, with 96% of its kinetic energy on Ba; and the lowest mode of the waves that double the cell, at X, is 58 cm⁻¹, moving the atoms mostly perpendicular to c, with 74% of its kinetic energy on Ba and 16% on O.", "At 600 K its phonons are strongly damped. Heat then also shifts their frequencies, which is left out, and can change the value by a third or more.", "A separate calculation of its harmonic spectrum, by frozen waves, found no imaginary mode at its own wavevectors."]}, "run_times": {"this_property": ["Drawing of randomly displaced supercells: 2 s on 4 vCPUs (Intel Xeon).", "r²SCAN single point, 62 runs: from 9 s (72 atoms, 4 k-points) to 39 s (120 atoms, 2 k-points) on 16 vCPUs, summing to 16 min.", "r²SCAN DFPT permittivity and Born charges with their ground state (24 atoms, 24 k-points, further k-points of its own for the field's response): 16 s on 16 vCPUs (AMD EPYC).", "phono3py and FourPhonon, phonon Boltzmann transport with three-phonon scattering and randomly sampled four-phonon processes, after a fit of force constants to given forces (24 atoms, 225 three-phonon q-points): 3.2 min on 16 vCPUs (Intel Xeon).", "Together these used 5.2 vCPU-hours."]}}